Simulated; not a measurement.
{"formula": "Rb2Li2CeS4", "space_group": "C2/m", "property": "spin–orbit splittings at the band edges", "method": {"name": "r²SCAN with spin–orbit coupling", "program": "dft", "known_error": "In our tests on 11 semiconductors with no atom heavier than tellurium, r²SCAN's split-off energies were typically 5% under the measured ones (in Carrier and Wei, arXiv:cond-mat/0403409), while its gaps are usually too narrow, and its spin splittings have had only one test against measurement (Sakano et al., arXiv:1205.3005)."}, "notes": ["The bands, and so the gap, were made self-consistent with spin–orbit coupling, with no atom moved.", "The crystal has an inversion, which with time reversal keeps every level twofold, so no band's spins are split.", "Coordinates of k are in the reciprocal axes of the conventional cell.", "The remaining notes are on the crystal's structure and ground state.", "r²SCAN leaves the 4f electron of trivalent Ce at the Fermi level, which can make an insulator a metal. A partly filled 4f shell has several states in r²SCAN, and a calculation can end in one that is up to 0.1 eV per atom above the lowest.", "The gap in r²SCAN+rVV10 is typically 20 to 30% too narrow, by our tests."], "caution": "The crystal's structure or ground state is in some doubt; see the notes after the results.", "structure": {"cell": {"a": 14.881, "b": 4.135, "c": 7.592, "beta": 109.71}, "sites": [["Rb", "4i", 0.1382, 0, 0.5623], ["Li", "4i", 0.3182, 0, 0.0116], ["Ce", "2a", 0, 0, 0], ["S", "4i", 0.1935, 0, 0.1592], ["S", "4i", 0.4822, 0, 0.2265]], "relaxed_in": "r²SCAN+rVV10", "starting_structure": "a calculated one from the Alexandria database"}, "values": {"r²SCAN_gap_without_the_coupling_eV": 1.31, "r²SCAN_gap_with_the_coupling_eV": 1.2, "valence_top_at": "zone-boundary point k = (1, 0, −0.5)", "conduction_bottom_at": "near k = (0.39, 0.5, −0.03)", "valence_spin_splitting_meV": 0, "valence_spin_splitting_coefficient_α_eV_Å": 0, "conduction_spin_splitting_meV": 0, "conduction_spin_splitting_coefficient_α_eV_Å": 0}, "ground_state": {"method": "r²SCAN+rVV10", "program": "dft", "energy_above_hull_meV_per_atom": 0, "magnetic_order": "none"}, "notes_on_the_results": {"notes": ["Without the coupling, neither edge is a threefold level that lies clear of the other bands, so no split-off energy is given.", "The remaining notes are on the crystal's structure and ground state.", "Its Ce comes out tetravalent, with no moment, which is doubtful in a compound without N, O, F or Cl: in our tests Ce was trivalent in all 30 such compounds that had a gap and a measured structure, though most of their formulas ask for that. So the real crystal, if it exists, may have moments on Ce, and then a narrower gap or none, whatever the method's usual error."]}, "run_times": {"this_property": ["r²SCAN single point, 2 runs (9 atoms): 7 s (48 k-points) and 13 s (200 k-points) on 4 vCPUs (AMD EPYC).", "r²SCAN single point with band energies, 2 runs (9 atoms, 48 k-points): 7 s (bands at 10 k-points) and 15 s (bands at 89 k-points) on 4 vCPUs (AMD EPYC).", "r²SCAN+SOC single point with band energies (9 atoms, 48 k-points, with a search for the band edges over many further k-points): 9 s on 16 vCPUs (AMD EPYC).", "Together these used 5.2 vCPU-minutes."]}}